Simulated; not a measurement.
{"formula": "Cr3O5", "space_group": "C2/c", "property": "magnetic moments under pressure", "method": {"name": "r²SCAN+U (U = 1 eV on Cr), from cells of slightly less and more volume with the shape and atoms relaxed, at 0 K", "program": "dft", "known_error": "In our tests of r²SCAN on three strongly magnetic metals, the net moment's fall with pressure was within 12% of the measured one in two of them, but three times too small in YFe₂, and in 29 crystals whose d ln m/d ln V was 1 or more, another meta-GGA found no magnetic order in half, and typically differed by a factor of two in the rest."}, "notes": ["The remaining notes are on the crystal's structure and ground state.", "r²SCAN+U can choose the wrong magnetic order, or give one to a crystal that really has none."], "caution": "The crystal's structure or ground state is in some doubt; see the notes after the results.", "values": {"log_moment_slope_with_log_volume": 0.39, "hydrostatic_bulk_modulus_GPa": 212}, "structure": {"cell": {"a": 9.708, "b": 5.009, "c": 6.999, "beta": 111.78}, "sites": [["Cr", "4a", 0, 0, 0], ["Cr", "8f", 0.1263, 0.4934, 0.2145], ["O", "4e", 0, 0.8005, 0.25], ["O", "8f", 0.0821, 0.3408, 0.4459], ["O", "8f", 0.1877, 0.1532, 0.1543]], "relaxed_in": "r²SCAN+U (U = 1 eV on Cr)", "starting_structure": "a calculated one from the Open Quantum Materials Database"}, "ground_state": {"method": "r²SCAN+U", "program": "dft", "energy_above_hull_meV_per_atom": 11, "magnetic_order": "ferromagnetic"}, "notes_on_the_results": {"notes": ["With 2% less and more volume (steps of 0.02 in ln V), and the shape and atoms relaxed, in the same magnetic order, the pressure changes by +4.42 and −4.05 GPa, which is a bulk modulus of 212 GPa. Each 1% of volume changes a by 0.43%, b by 0.28% and c by 0.37%, and the angles too.", "The integral of the spin density's size, which is 1.10 μB per atom, changes by −0.75% when squeezed and by +0.81% when stretched, so d ln m/d ln V is 0.39. The net moment doesn't change.", "The remaining notes are on the crystal's structure and ground state.", "The crystal comes out as a metal with its U, which suits insulators: a U favours moments, and an order of charges or orbitals that would open a gap can be missed."]}, "run_times": {"this_property": ["r²SCAN+U relaxation in a fixed cell, 7 runs (16 atoms, 540 k-points, spin-polarised): from 37 s to 54 s (both of those: 4 steps) on 16 vCPUs (AMD EPYC), summing to 5.3 min."]}}